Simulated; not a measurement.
{"formula": "CdZnTe2", "space_group": "P-4m2", "property": "point defect", "of": {"defect": "Te on Zn's site"}, "method": {"name": "HSE06 supercell at one k-point, with the atoms held where r²SCAN+rVV10 left them after a search in PBEsol, and corrected for its size", "program": "VASP 6.6.1, with our DFT code for the band gap and the permittivities, and pydefect 0.10.1 for the correction", "known_error": "This sort of defect wasn't checked systematically, but donors' levels deeper than 0.1 eV were 0.3 eV from measured ones on average, and anion vacancies' 0.5 eV."}, "notes": ["Charges from +4 to −2 were calculated, in a supercell of 48 atoms whose images lie 11.8 Å apart. There, at one mean-value k-point, away from Γ, VASP relaxed 24 defect structures with PBEsol, and then, with r²SCAN+rVV10, the best at each charge that the defect held. A relaxation stops, often at its first step in the second functional, once it is predicted to gain under 4 meV more in the first or 8 meV in the second, and that gain is counted. One that runs out of steps may have up to 50 meV left. The size correction (after Kumagai and Oba) uses a static permittivity of 10.4 to 10.6 by axis.", "Only the nearest neighbours are listed, so longer bonds may be left out.", "The remaining notes are on the crystal's structure and ground state.", "The gap in r²SCAN+rVV10 is typically 20 to 30% too narrow, by our tests.", "With spin–orbit coupling a gap in r²SCAN+rVV10 is usually too narrow, so it needn't be nearer the real one than the gap without."], "caution": "Some of these results are doubtful; see the notes after them.", "structure": {"cell": {"a": 4.436, "c": 6.346}, "sites": [["Cd", "1a", 0, 0, 0], ["Zn", "1c", 0.5, 0.5, 0.5], ["Te", "2g", 0, 0.5, 0.2705]], "relaxed_in": "r²SCAN+rVV10", "starting_structure": "an ordered model of a disordered alloy, made by putting other elements into a structure from the Materials Project or the Crystallography Open Database and relaxing it with the learned potential PET-OMat"}, "values": {"host_band_gap_eV": 1.82, "stable_charges": [2, 1, 0, -2], "further_charges_may_be_stable": true, "transition_levels": [{"charges": "+2/+1", "above_valence_band_eV": 0.09, "below_conduction_band_eV": 1.73}, {"charges": "+1/0", "above_valence_band_eV": 0.39, "below_conduction_band_eV": 1.43}, {"charges": "0/-2", "above_valence_band_eV": 1.33, "below_conduction_band_eV": 0.49}]}, "ground_state": {"method": "r²SCAN+rVV10", "program": "our DFT code", "energy_above_hull_meV_per_atom": 12, "magnetic_order": "none"}, "notes_on_the_results": {"notes": ["VASP then ran HSE06 on five of the defect's structures and on the perfect cell, with the atoms held. Those are the states that were stable in r²SCAN or might become so, and the hybrid hasn't tested any other charge. The valence-band top is the perfect cell's highest level, moved by r²SCAN's step from its k-point to the true top, and the gap of 1.8 eV is HSE06's by our DFT code. These values leave out spin–orbit coupling, which narrows the ground state's gap by 0.27 eV.", "As the Fermi level rises through the gap, the defect's charge goes from +2 to +1, then 0, then −2. (+2/+1) lies 0.09 eV above the valence-band top and 1.73 eV below the conduction-band bottom. (+1/0) lies 0.39 eV above the valence-band top and 1.43 eV below the conduction-band bottom. (0/−2) lies 1.33 eV above the valence-band top and 0.49 eV below the conduction-band bottom. It takes more than one electron at once, but there the charge −1 lies 0.08 eV higher, so near that a negative U isn't shown.", "Counting from the valence-band top, the study from r²SCAN+rVV10's energies, in the same gap, has (+2/+1) at 0.05 eV; (+1/0) at 0.42 eV; (0/−2) at 1.22 eV.", "At a charge of +2, it has 4 Te at 2.95 Å, where Zn had 4 Te at 2.65 Å. At a charge of +1, with one unpaired electron and 83% of the atoms' spin on two Te, it has 4 Te at 2.87 to 3.34 Å, where Zn had 4 Te at 2.65 Å, and lies 0.6 Å off the site. At a charge of 0, it has 3 Te at 2.85 to 2.95 Å, where Zn had 4 Te at 2.65 Å, and lies 1.0 Å off the site. At a charge of −2, it has 2 Te at 2.87 to 3.11 Å and 2 Cd at 2.89 Å, where Zn had 4 Te at 2.65 Å, and lies 1.8 Å off the site, and one Te atom has moved 1.6 Å away from the defect's site.", "That near the valence-band top, and at so high a charge, (+2/+1) may not lie in the gap at all, given the error of the correction for the cell's size.", "The remaining notes are on the crystal's structure and ground state.", "Another structure of this formula, one from the Materials Project in space group I-42d, lies 8 meV per atom below the crystal."]}, "run_times": {"this_property": ["Our DFT code, r²SCAN single point, 2 runs (4 atoms): 5 s (72 k-points) and 7 s (294 k-points) on 4 vCPUs (AMD EPYC).", "Our DFT code, r²SCAN single point with band energies, 3 runs (4 atoms): from 4 s (72 k-points, bands at 13 k-points) to 10 s (72 k-points, bands at 66 k-points) on 4 vCPUs (AMD EPYC), summing to 18 s.", "Our DFT code, HSE06 single point with band energies (4 atoms, 108 k-points, bands at 2 k-points): 22 s on 16 vCPUs (Intel Xeon).", "Our DFT code, r²SCAN DFPT Γ-point phonons, permittivity and Born charges with their ground state (4 atoms, 245 k-points, 700-point k-mesh for the density and further k-points of its own for the field's response): 1.8 min on 4 vCPUs (Intel Xeon Platinum 8375C).", "pydefect, finite-size charge corrections, 26 runs: 2 to 3 s each on 4 vCPUs, summing to 55 s.", "Its runs, timed or not, include those on the perfect crystal, and the semilocal search for the defect's structures."]}}